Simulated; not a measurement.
{"formula": "AgInTeSe", "space_group": "R3m", "property": "lattice thermal conductivity", "of": {"temperature_K": 600}, "method": {"name": "the phonons' Boltzmann equation with three-phonon, four-phonon and isotope scattering but none by electrons, and wave-like tunnelling between branches, on forces from r²SCAN+rVV10", "program": "The DFT code, phono3py 4.13 and FourPhonon 1.3, with our own scripts for the force constants", "known_error": "In our tests near 300 K, some in PBEsol, crystals that were too anharmonic for this method or had imaginary modes came out at 0.3 to 4 times the measured value."}, "notes": ["Te and Se are ordered here on sites with like surroundings, over which a real sample may mix them at random. The conductivity is the ordered model's. Scattering by disorder is left out, so the disordered alloy's may be several times lower, above all where it mixes unlike masses.", "The supercells' electrons are smeared by 0.2 eV, which weakens any anomaly that comes from the Fermi surface.", "Wavevectors q are in the reciprocal axes of the conventional cell.", "The values leave out spin–orbit coupling.", "The remaining notes are on the crystal's structure and ground state.", "r²SCAN+rVV10 puts Cu's and Ag's filled d levels too high, so such a compound's gap is typically 0.6 to 1.1 eV too narrow, and can close."], "caution": "Some of these results are doubtful; see the notes after them.", "values": {"conductivity_W_per_m_K": null}, "structure": {"cell": {"a": 4.46, "c": 21.423}, "sites": [["Ag", "3a", 0, 0, 0], ["In", "3a", 0, 0, 0.4951], ["Te", "3a", 0, 0, 0.3678], ["Se", "3a", 0, 0, 0.8734]], "relaxed_in": "r²SCAN+rVV10", "starting_structure": "a calculated one from the Alexandria database"}, "ground_state": {"method": "r²SCAN+rVV10", "program": "dft", "energy_above_hull_meV_per_atom": 105, "magnetic_order": "none"}, "notes_on_the_results": {"notes": ["The conductivity isn't settled, since in displacements as large as thermal motion's at 600 K the cubic forces are 37.4% of the harmonic ones, and we trust force constants of the lattice at rest only up to 30%. The fitted force constants give no imaginary phonon.", "Its phonons' widths are on average 24.9% of their frequencies, counting none as over 100%, where we trust this perturbation theory only up to 8%. Without four-phonon scattering, whose calculated rates are unsure once they are so high, the mean width would be 10.0%. The solution itself came to 0.44 W/(m K), as a mean over directions. That and the figures below may be far off, and count as no values. In our tests, crystals that were too anharmonic mostly came out at 0.4 to 0.9 times their measured conductivities, but CuI at 4 times. The force constants were fitted to the forces in 150 randomly displaced supercells, without the long-range forces of Born charges, which need a gap.", "By direction, the solution came to 0.50 W/(m K) in the plane of a and b, and 0.31 along c.", "In r²SCAN+rVV10 the crystal has no gap, or one of under 0.1 eV. Heat that electrons carry, which is most of a good metal's, is left out, and so is their scattering of phonons. In our test, InAs, InSb and black phosphorus, whose calculated gaps are under 0.1 eV, came within 13% of their measured conductivities. Cu, TiC and θ-TaN came within 15% of the lattice's part in published calculations that have that scattering, but W was 4 times as high. Al was about 2 to 3.5 times as high as published even without it. TiN, HfN, TaC and NbC, which were checked for their high values, were 4 to 9 times as high as published lattice parts.", "The heat capacity is 1.34 MJ/(m³ K). In displacements as large as classical thermal motion's, the cubic forces are 37% of the harmonic ones. The strongest bonds set that figure, which says little of a loosely held atom. Over all the modes, most of which carry little heat, the phonons' widths are on average 24.9% of their frequencies, and would be 10.0% without four-phonon scattering. Four-phonon collisions make 46% of the scattering of those that carry the heat.", "Half of the heat is carried by phonons below 40 cm⁻¹, and nine tenths below 87, in a spectrum that reaches 186. Half is carried by free paths of over 2.1 nm, in modes that hold 3.2% of the heat capacity. Half is carried by phonons that are faster than 1.3 km/s, and half by those that live longer than 1.5 ps. These medians follow whichever modes still carry the heat, so more scattering can raise them.", "By frequency, in steps of 10 cm⁻¹ from zero, the shares of the heat are 17, 16, 9, 9, 9, 14, 9, 5, 5 and 5%, with 4% above 100. By branch, counted from the lowest at each wavevector, the first 6 carry 12, 24, 13, 18, 27 and 5%, and the other 6 together 1%.", "These are the 8 modes with the largest shares of the heat on this mesh of 3,249 wavevectors, each with its number of equivalent wavevectors, its frequency, speed and lifetime, and their joint share: branch 2 at q = (1/19, 0, 0), ×6, 6 cm⁻¹, 1.4 km/s, 80 ps, 6.3%; branch 3 at q = (1/19, 0, 0), ×6, 14 cm⁻¹, 3.1 km/s, 7.6 ps, 3.0%; branch 1 at q = (1/19, 0, 0), ×6, 5 cm⁻¹, 1.2 km/s, 40 ps, 2.3%; branch 2 at q = (0, 0, 1/3), ×2, 6 cm⁻¹, 1.1 km/s, 75 ps, 1.7%; branch 1 at q = (0, 0, 1/3), ×2, 6 cm⁻¹, 1.1 km/s, 75 ps, 1.7%; branch 2 at q = (1/19, 0, 1/3), ×6, 10 cm⁻¹, 1.5 km/s, 19 ps, 1.6%; branch 2 at q = (0, 1/19, 1/3), ×6, 10 cm⁻¹, 1.4 km/s, 18 ps, 1.5%; branch 2 at q = (2/19, 0, 0), ×6, 12 cm⁻¹, 1.4 km/s, 21 ps, 1.3%. The modes nearest Γ also stand for the longer waves that the mesh misses, so their shares, and those of the lowest frequencies, depend on the mesh. The four-phonon rates are sampled at random, so the lifetime and share of a mode that is scattered mostly that way can be far off.", "It would be 77% higher without four-phonon scattering, the same with one isotope of each element, and 2% lower by relaxation times, which treat every collision as resisting the flow. Tunnelling between modes gives 39% of it, or 0.17 W/(m K), which is left out of the shares of the heat above. Our own correction for the longest sound waves, which phono3py's mesh samples poorly, gives 5% of the conductivity. In grains of 100 nm, whose walls scatter every phonon, it is 0.41 W/(m K), or 93% as much. That includes 0.17 W/(m K) of tunnelling, which was calculated again with the walls' scattering added to the modes' widths. Of the heat in those grains, tunnelling aside, half is carried below 45 cm⁻¹ and nine tenths below 89, and the lowest three branches carry 44%. With tunnelling, the conductivity within such a grain is 0.47 W/(m K) along a, 0.47 along b and 0.28 along c. Tunnelling isn't calculated again for the mean values without four-phonon scattering and with one isotope of each element, but is held at 0.17 W/(m K).", "By the fitted force constants, the lowest optical mode at Γ is 23 cm⁻¹, moving the atoms mostly perpendicular to c, with 35% of its kinetic energy on In, 23% on Ag, 22% on Te and 20% on Se; and the lowest mode of the waves that double the cell, at q = (0, 1/2, 1), is 9 cm⁻¹, moving the atoms mostly perpendicular to c, with 53% of its kinetic energy on Ag and 46% on Te. Under 40 cm⁻¹ the fit can be off by tens of cm⁻¹, and can hide a weak instability. A mode can be low because its atoms are heavy, so these shares needn't show which atom is held most loosely.", "At 600 K its phonons are strongly damped. Heat then also shifts their frequencies, which is left out, and can change the value by a third or more.", "In its harmonic spectrum, by frozen waves, a mode at Γ or on the zone's boundary is too soft, beside the calculation's noise, to be sure of its frequency or that it's real.", "The remaining notes are on the crystal's structure and ground state.", "Another structure of this formula, one from the Materials Project in space group I2_12_12_1, lies 93 meV per atom below the crystal.", "Spin–orbit coupling takes the ground state's density of states at the Fermi level from 0.23 to 0.17 per eV per atom."]}, "run_times": {"this_property": ["Drawing of randomly displaced supercells: 1 s on 4 vCPUs (AMD EPYC).", "r²SCAN+rVV10 single point, 154 runs: from 7 s (16 atoms, 36 k-points) to 54 s (32 atoms, 60 k-points) on 16 vCPUs, summing to 53 min.", "phono3py and FourPhonon, phonon Boltzmann transport with three-phonon scattering and randomly sampled four-phonon processes, after a fit of force constants to given forces (4 atoms, 3,249 three-phonon q-points): 3.2 min on 16 vCPUs (AMD EPYC).", "Together these used 15 vCPU-hours."]}}